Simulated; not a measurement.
{"material": "amorphous Ta₅₃Nb₄₇ oxide", "family": "amorphous high-κ oxides", "design": {"base": "Ta", "second": "Nb", "second_percent": 47, "third": null, "third_percent": 0, "fourth": null, "fourth_percent": 0, "nitrogen": 0}, "nominal_atomic_percent": {"Nb": 13.43, "O": 71.43, "Ta": 15.14}, "method": "One cell of this glass, which learned potentials quenched from the melt and DFT then relaxed. One cell's values scatter about the glass's. Springs kept the hot anions from pairing. So fast a quench leaves more disorder than a real glass has, and the composition may really crystallise or unmix. VASP then calculated the cells in r²SCAN+rVV10 at one k-point, without spin. A learned potential proposes how the ions follow a strain or a field, and directions in which it slides are pinned. That can leave one cell's modulus a fifth too high. The moduli are Voigt's averages, an upper bound. Neighbours are counted within 1.32 times the cation's usual distance to its three nearest anions, and their means are over the cations. The mean bond length averages each kind of bond's median. The formation energy is from the elements' crystals and molecules, with no correction. The electrons' responses are plain r²SCAN's. The spectrum is of independent electrons on a finer mesh, with the empty bands raised by HSE06's shift. Tauc's line is fitted where α is 30,000 to 200,000 per cm, and no gap is given where it ends well below the cells' lowest transitions. The index is at 633 nm, from ε∞ in a finite field, with that spectrum's dispersion.", "check_against_measurements": {"summary": "Against measurements on dense films and bulk glasses of oxides and oxynitrides, this method's mean error, and its root-mean-square error in a change, were: density 1% low and 5% (45 cases); Young's modulus 18% low and 21% (29 cases); index 1% high and 3% (34 cases); dielectric constant κ 3% low and 37% (76 cases); Tauc gap 13% low and 23% (31 cases, and 1 with no value). Over amorphous materials of all sorts, they were 1% high and 2% for 50 bond lengths, and 1% high and 13% for 53 coordination numbers. No formation energy or thermal conductivity was compared.", "properties": {"density": {"bar": "met", "least_change_taken_as_resolved": "12%"}, "Young's modulus": {"bar": "missed, with an error in a change of 21% (23% among films), against a bar of 11% and 64% for predicting no change", "least_change_taken_as_resolved": "26%"}, "refractive index": {"bar": "missed, with an error in a change of 4.1% among films, against a bar of 3.5% and 19% for predicting no change", "least_change_taken_as_resolved": "7%"}, "dielectric constant κ": {"bar": "missed, with an error in a change of 37% (45% among films), against a bar of 15% and 90% for predicting no change", "least_change_taken_as_resolved": "57%"}, "Tauc gap": {"bar": "missed, with an error in a change of 23%, against a bar of 9% and 39% for predicting no change", "least_change_taken_as_resolved": "26%"}, "mean bond length": {"bar": "missed, with an error in a change of 2.7% among films, against a bar of 2% and 22% for predicting no change", "least_change_taken_as_resolved": "4%"}, "mean coordination number": {"bar": "missed, with an error in a change of 13% (15% among films), against a bar of 10% and 69% for predicting no change", "least_change_taken_as_resolved": "17%"}}}, "atoms_in_the_cell": {"Nb": 14, "O": 70, "Ta": 14}, "density_g_per_cm3": 5.513, "youngs_modulus_gpa": 67.216, "mean_coordination": 5.464, "mean_bond_length_angstrom": 1.943, "formation_energy_ev_per_atom": -2.917, "bulk_modulus_gpa": 46.928, "shear_modulus_gpa": 26.646, "failures": [], "structure_from_the_learned_potential": {"cubic_cell_side_angstrom": 11.432, "positions_angstrom": {"Nb": [[1.103, 2.639, 1.547], [10.471, 3.579, 8.384], [11.146, 5.423, 4.998], [4.562, 11.149, 5.56], [9.872, 4.811, 2.345], [3.02, 0.029, 8.941], [6.513, 0.025, 8.86], [2.687, 7.81, 5.075], [3.102, 4.672, 0.065], [7.976, 0.853, 5.608], [4.355, 4.821, 5.596], [6.534, 6.557, 9.312], [4.338, 1.425, 0.226], [2.398, 7.795, 10.234]], "O": [[3.043, 6.527, 0.179], [3.03, 8.529, 3.338], [1.363, 4.384, 0.77], [6.104, 1.964, 8.491], [7.463, 10.479, 4.802], [5.841, 3.034, 2.976], [10.264, 1.533, 8.362], [7.529, 9.793, 0.229], [10.734, 4.965, 9.566], [2.608, 5.089, 9.687], [3.923, 6.602, 6.006], [10.848, 6.932, 6.182], [4.715, 10.988, 7.615], [6.025, 4.782, 8.976], [3.222, 9.539, 8.998], [3.113, 4.283, 7.047], [1.547, 7.59, 8.468], [3.074, 2.633, 1.224], [0.846, 3.858, 4.804], [4.244, 9.116, 6.129], [0.605, 7.015, 10.869], [3.523, 3.311, 4.709], [1.293, 11.378, 8.281], [5.585, 8.912, 1.899], [10.363, 7.745, 8.902], [10.86, 3.254, 2.311], [10.65, 4.323, 6.778], [4.817, 0.428, 10.087], [7.94, 4.025, 2.18], [8.021, 8.735, 2.709], [6.023, 1.925, 0.684], [5.006, 5.506, 3.848], [4.172, 11.429, 1.451], [7.107, 6.383, 2.015], [8.299, 6.336, 9.514], [9.873, 5.354, 0.599], [0.936, 3.033, 8.744], [0.455, 1.431, 0.398], [5.934, 4.33, 6.37], [8.155, 1.663, 3.866], [3.745, 3.038, 10.34], [4.167, 7.38, 9.178], [9.485, 4.838, 4.383], [6.247, 7.527, 7.7], [7.918, 2.532, 6.447], [4.881, 4.784, 0.956], [8.738, 1.736, 0.905], [1.712, 10.357, 1.705], [9.135, 7.713, 0.221], [1.474, 8.778, 6.05], [6.248, 7.29, 11.035], [7.502, 11.351, 7.35], [1.479, 1.687, 3.187], [7.998, 0.379, 10.014], [7.339, 0.047, 2.054], [3.309, 1.702, 8.085], [6.122, 9.629, 9.139], [10.795, 9.929, 7.341], [1.586, 6.404, 4.751], [9.775, 0.421, 5.806], [5.849, 0.985, 5.51], [2.418, 0.371, 10.74], [8.559, 3.618, 8.752], [0.777, 1.538, 6.184], [4.931, 10.395, 3.806], [11.125, 5.998, 3.072], [1.135, 9.405, 10.519], [10.331, 10.748, 0.302], [3.012, 0.604, 5.266], [3.411, 8.932, 0.217]], "Ta": [[11.121, 0.393, 7.21], [2.719, 3.448, 8.655], [4.79, 8.797, 8.0], [10.271, 6.612, 10.476], [6.934, 3.433, 7.849], [7.376, 2.155, 2.247], [7.442, 7.976, 0.933], [3.75, 9.583, 1.875], [6.005, 4.884, 2.411], [1.927, 2.306, 4.868], [6.79, 10.041, 3.148], [0.881, 10.843, 0.184], [0.062, 8.174, 7.46], [8.571, 11.365, 0.293]]}}, "structure_relaxed_by_dft": {"cubic_cell_side_angstrom": 11.427, "positions_angstrom": {"Nb": [[1.09, 2.639, 1.563], [10.469, 3.573, 8.395], [11.124, 5.423, 4.999], [4.562, 11.161, 5.547], [9.849, 4.828, 2.348], [3.04, 0.02, 8.934], [6.504, 0.014, 8.862], [2.691, 7.814, 5.08], [3.106, 4.677, 0.076], [7.99, 0.847, 5.608], [4.355, 4.839, 5.598], [6.503, 6.546, 9.316], [4.329, 1.438, 0.222], [2.39, 7.783, 10.212]], "O": [[3.053, 6.522, 0.185], [3.025, 8.51, 3.331], [1.374, 4.392, 0.801], [6.093, 1.952, 8.476], [7.42, 10.489, 4.798], [5.838, 3.037, 2.981], [10.261, 1.521, 8.394], [7.532, 9.783, 0.23], [10.718, 4.955, 9.588], [2.603, 5.089, 9.692], [3.927, 6.614, 6.038], [10.829, 6.947, 6.171], [4.709, 10.969, 7.604], [6.0, 4.766, 8.998], [3.234, 9.512, 8.976], [3.118, 4.276, 7.041], [1.552, 7.578, 8.452], [3.07, 2.614, 1.231], [0.823, 3.857, 4.791], [4.247, 9.116, 6.095], [0.617, 7.023, 10.849], [3.511, 3.344, 4.69], [1.294, 11.359, 8.295], [5.585, 8.893, 1.899], [10.367, 7.738, 8.892], [10.841, 3.266, 2.301], [10.664, 4.327, 6.792], [4.821, 0.412, 10.071], [7.936, 4.011, 2.16], [8.016, 8.746, 2.711], [6.023, 1.935, 0.673], [5.018, 5.519, 3.854], [4.188, 11.416, 1.418], [7.163, 6.369, 2.037], [8.276, 6.337, 9.512], [9.878, 5.364, 0.609], [0.946, 3.034, 8.768], [0.458, 1.44, 0.386], [5.935, 4.336, 6.367], [8.13, 1.65, 3.864], [3.761, 3.033, 10.337], [4.188, 7.352, 9.176], [9.454, 4.852, 4.388], [6.246, 7.498, 7.684], [7.913, 2.521, 6.447], [4.893, 4.787, 0.96], [8.752, 1.732, 0.903], [1.728, 10.371, 1.701], [9.134, 7.713, 0.218], [1.474, 8.793, 6.042], [6.239, 7.26, 11.057], [7.491, 11.341, 7.342], [1.469, 1.681, 3.196], [7.985, 0.39, 10.01], [7.331, 0.051, 2.035], [3.303, 1.692, 8.066], [6.117, 9.605, 9.128], [10.764, 9.928, 7.346], [1.6, 6.392, 4.784], [9.792, 0.434, 5.799], [5.835, 1.004, 5.513], [2.439, 0.39, 10.734], [8.551, 3.628, 8.742], [0.793, 1.558, 6.218], [4.894, 10.411, 3.772], [11.134, 5.994, 3.085], [1.171, 9.411, 10.504], [10.342, 10.734, 0.288], [3.01, 0.62, 5.262], [3.411, 8.912, 0.219]], "Ta": [[11.127, 0.397, 7.23], [2.728, 3.443, 8.658], [4.793, 8.773, 7.972], [10.257, 6.619, 10.465], [6.923, 3.432, 7.849], [7.368, 2.14, 2.229], [7.432, 7.964, 0.945], [3.735, 9.578, 1.876], [6.017, 4.879, 2.418], [1.926, 2.317, 4.874], [6.765, 10.041, 3.132], [0.892, 10.854, 0.173], [0.064, 8.184, 7.439], [8.578, 11.354, 0.288]]}}, "run_times": ["melt and quench on the learned potential PET-MAD-S 1.6, 6 runs (98 atoms): 6,275 to 8,030 s each on 4 vCPUs (AMD EPYC).", "r²SCAN+rVV10 relaxation in VASP, 6 runs (98 atoms): 383 to 1,455 s each on 16 vCPUs (AMD EPYC, Intel Xeon).", "r²SCAN response to a field in VASP, 4 runs (98 atoms): 1,919 to 2,686 s each on 16 vCPUs (AMD EPYC, Intel Xeon).", "r²SCAN+rVV10 force constants in VASP, 4 runs (98 atoms): 536 to 1,220 s each on 16 vCPUs (AMD EPYC, Intel Xeon).", "r²SCAN+rVV10 elastic constants in VASP, 6 runs (98 atoms): 798 to 1,574 s each on 16 vCPUs (AMD EPYC, Intel Xeon).", "HSE06 levels in VASP, 4 runs (98 atoms): 212 to 529 s each on 16 vCPUs (AMD EPYC, Intel Xeon).", "r²SCAN optical spectrum in VASP, 4 runs (98 atoms): 709 to 977 s each on 16 vCPUs (AMD EPYC).", "r²SCAN response to a field in VASP (again, by damped steps, as the Born charges had missed their sum rule) (98 atoms): 2,412 s on 16 vCPUs (Intel Xeon)."]}